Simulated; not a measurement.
{"formula": "Ca2ZrTiAs4", "space_group": "P2/m", "property": "electric field gradients and quadrupole couplings", "method": {"name": "r²SCAN", "program": "dft", "known_error": "In our tests on 74 crystals, 83 quadrupole couplings of various elements lay typically 10% from the measured ones, and within 25% four times in five, though small ones can be far off."}, "notes": ["The gradients are for atoms at rest. Vzz is the tensor's principal value of largest size. A coupling is the size of eQVzz/h, for the isotope's tabulated quadrupole moment Q (Stone, IAEA, INDC(NDS)-0833, 2021). A site's number counts its element's sites in the structure's order."], "caution": "Some of these results are doubtful; see the notes after them.", "values": {"sites": {"Ca1": {"Vzz_1e21_V_per_m2": -0.17, "asymmetry": 0.22, "isotope": "43Ca", "quadrupole_coupling_size_MHz": 0.171, "highest_NQR_line_MHz": 0.037}, "Ca2": {"Vzz_1e21_V_per_m2": 0.13, "asymmetry": 0.77, "isotope": "43Ca", "quadrupole_coupling_size_MHz": 0.128, "highest_NQR_line_MHz": 0.026}, "Zr": {"Vzz_1e21_V_per_m2": -2.39, "asymmetry": 0.16, "isotope": "91Zr", "quadrupole_coupling_size_MHz": 10.2, "highest_NQR_line_MHz": 3.04}, "Ti": {"Vzz_1e21_V_per_m2": -1.24, "asymmetry": 0.03, "isotope": "49Ti", "quadrupole_coupling_size_MHz": 7.4, "highest_NQR_line_MHz": 1.59}, "As1": {"Vzz_1e21_V_per_m2": 3.75, "asymmetry": 0.7, "Vzz_axis": "at 13° to its shortest bond (to Ti)", "isotope": "75As", "quadrupole_coupling_size_MHz": 28.2, "highest_NQR_line_MHz": 15.2}, "As2": {"Vzz_1e21_V_per_m2": -3.97, "asymmetry": 0.34, "Vzz_axis": "at 77° to its shortest bond (to Ti)", "isotope": "75As", "quadrupole_coupling_size_MHz": 29.8, "highest_NQR_line_MHz": 15.2}}}, "structure": {"cell": {"a": 6.746, "b": 3.899, "c": 7.113, "beta": 108.46}, "sites": [["Ca", "1a", 0, 0, 0], ["Ca", "1e", 0.5, 0.5, 0], ["Zr", "1f", 0, 0.5, 0.5], ["Ti", "1g", 0.5, 0, 0.5], ["As", "2m", 0.2493, 0, 0.7226], ["As", "2n", 0.2695, 0.5, 0.2831]], "relaxed_in": "r²SCAN", "starting_structure": "a calculated one from the Alexandria database"}, "ground_state": {"method": "r²SCAN", "program": "dft", "energy_above_hull_meV_per_atom": 13, "magnetic_order": "none"}, "notes_on_the_results": {"notes": ["By Löwdin's projections, As1's p orbital along the axis of Vzz holds 1.33 electrons, and the two across it 1.35 each on average; As2's p orbital along the axis of Vzz holds 1.37 electrons, and the two across it 1.34 each on average. These counts move charge from anions to cations, so they compare only between sites with like neighbours, and to about 0.03 electron. In our tests an imbalance of under 0.2 electron followed the gradient poorly.", "At Ca1, Ca2, Zr and Ti, a coarser mesh of k-points may change the gradient by up to a quarter, or by 0.04 × 10²¹ V/m² where it is small."]}, "run_times": {"this_property": ["r²SCAN single point with electric field gradients, 2 runs (8 atoms): 11 s (1,024 k-points) and 33 s (2,340 k-points) on 16 vCPUs (AMD EPYC).", "r²SCAN single point (8 atoms, 490 k-points): 20 s on 16 vCPUs (Intel Xeon).", "Together these used 17 vCPU-minutes."]}}